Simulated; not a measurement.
{"formula": "CeAl2Ge2", "space_group": "P-3m1", "property": "relaxed structure and formation energy", "method": {"name": "r²SCAN", "program": "dft", "known_error": "On alloys and other crystals with few anions or none in our tests, it missed measured formation enthalpies by 0.05 eV per atom and volumes by 1.5% on average."}, "notes": ["A learned potential took the relaxation's first steps, and DFT finished it. No distortion of lower symmetry was looked for, except any that an order of spins or orbitals brings, so the crystal may be unstable against one.", "The hull is built from a list of measured and predicted phases of these elements, in the same method. Most of those were relaxed by a learned potential and then loosely by DFT, which in a few left the potential's cell as it was.", "The states at the Fermi level are averaged over about 0.1 eV.", "The formation energy is relative to fcc Ce, fcc Al and diamond Ge.", "Our list of phases has no other structure of this formula, so none was compared.", "r²SCAN leaves the 4f electron of trivalent Ce at the Fermi level, which can make an insulator a metal. A partly filled 4f shell has several states in r²SCAN, and a calculation can end in one that is up to 0.1 eV per atom above the lowest.", "r²SCAN can give a metal moments that are too large, or that the real one lacks, and can choose the wrong order.", "The moment on Ce is the spin alone, without the orbital moment, which opposes the spin and is usually larger."], "caution": "Some of these results are doubtful; see the notes after them.", "values": {"formation_energy_eV_per_atom": -0.506, "energy_above_hull_meV_per_atom": 0, "cohesive_energy_eV_per_atom": 4.29, "band_gap_eV": 0.0, "states_at_fermi_level_per_eV_per_atom": 0.44, "unenhanced_sommerfeld_coefficient_mJ_per_K2_per_mol_of_atoms": 1.05, "density_g_per_cm3": 5.12, "volume_Å3_per_atom": 22.01, "magnetic_order": "antiferromagnetic", "kind_of_order_is_decided_in_this_method": false, "net_moment_μB_per_formula_unit": 0.0, "dimensions_of_bonding": 3, "is_polar": false, "nearest_neighbours_Å": {"Al–Ge": 2.55, "Ce–Ge": 3.1}, "neighbours": {"Ce": "6 Ge at 3.10 Å and 6 Al at 3.53 Å", "Al": "4 Ge (3 at 2.55 and 1 at 2.57 Å), 3 Al at 3.12 Å and 3 Ce at 3.53 Å", "Ge": "4 Al (3 at 2.55 and 1 at 2.57 Å) and 3 Ce at 3.10 Å"}, "lowest_mixture_of_other_formulas": [{"formula": "Ce3Al4Ge6", "space_group": "P-3m1", "share_of_atoms": 0.867, "formation_energy_eV_per_atom": -0.545, "structure_is_from": "OQMD"}, {"formula": "Al", "share_of_atoms": 0.133}], "energy_above_that_mixture_meV_per_atom": -33}, "structure": {"cell": {"a": 4.268, "c": 6.977}, "sites": [["Ce", "1a", 0, 0, 0], ["Al", "2d", "1/3", "2/3", 0.3632], ["Ge", "2d", "1/3", "2/3", 0.7312]], "relaxed_in": "r²SCAN", "before_relaxation": {"source": "a calculated one from the Materials Project", "space_group": "P-3m1", "cell": {"a": 4.291, "c": 6.876}, "sites": [["Ce", "1a", 0, 0, 0], ["Al", "2d", "1/3", "2/3", 0.3579], ["Ge", "2d", "1/3", "2/3", 0.7356]]}}, "notes_on_the_results": {"notes": ["The relaxed crystal is itself among the listed phases, one from the Materials Project, and the Materials Project or the COD lists a sample in its space group.", "The magnetic order is undecided, since the states that were compared may fill their orbitals differently.", "In its magnetic order, a distortion strains the crystal by up to 0.4%, which is averaged out in the structure that is given."]}, "run_times": {"relaxation_and_ground_state": ["r²SCAN single point, 6 runs: from 16 s (5 atoms, 450 k-points, light settings) to 50 s (5 atoms, 972 k-points, spin-polarised) on 4 vCPUs (AMD EPYC), summing to 2.9 min.", "r²SCAN single point, 6 runs (spin-polarised): from 32 s (10 atoms, 288 k-points, light settings) to 2.5 min (10 atoms, 400 k-points) on 16 vCPUs (AMD EPYC), summing to 6.6 min.", "r²SCAN relaxation, 2 runs (spin-polarised, 5 steps): 30 s (5 atoms, 450 k-points) and 2.5 min (10 atoms, 168 k-points) on 16 vCPUs (AMD EPYC).", "r²SCAN single point with band energies (10 atoms, 400 k-points, bands at 294 k-points, spin-polarised): 2.6 min on 16 vCPUs (AMD EPYC).", "Together these used 3.4 vCPU-hours."]}}